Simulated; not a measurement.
{"formula": "HfTiSbAs", "space_group": "P6_3mc", "property": "orbital make-up of the electronic states", "method": {"name": "r²SCAN, with Löwdin's projections of the states", "program": "our DFT code", "known_error": "In our tests on 61 crystals, our DFT code and VASP agreed within 0.05 eV on a centre and 1 point on a share nine times in ten, but another choice of orbitals often changes a share by 10 to 60% of itself, and typically moves a centre by 0.1 eV, or by 0.3 for an early metal's d and 0.7 for a metal's p."}, "notes": ["Our DFT code projects the states on free atoms' orbitals, made orthogonal by Löwdin's method, and our own script averages over energy, so counts and shares are approximate.", "A shell's centre is the mean energy of the middle 80% of its filled states, over all its element's atoms, and its marks are the means around their 10% and 90% points. Its count includes its share of the bonds, so a formally empty shell has one too.", "Energies are from the Fermi level, and states are counted down to −17 eV. A shell may have gaps between its marks, so its centre is a mean and needn't be a level. Weight in a distant band can pull a mark far out, and the centre too.", "Densities of states are of both spins, and are converged to about 5%, except beside narrow peaks and in dips. Those at the Fermi level are averaged over about 0.1 eV, so beside a steep edge they take in its tail.", "The rest of the states lies in shells that aren't named, such as most elements' outer s, or in no orbital, as between the atoms. Most metals' empty p shells aren't projected on, so their neighbours' counts and shares take in part of that weight.", "These states are calculated without spin–orbit coupling, which would split Hf 5d and Sb 5p."], "values": {"filled_shells": {"Hf 5d": {"electrons_per_atom": 3.2, "centre_eV": -3.03, "lower_mark_eV": null, "upper_mark_eV": -0.5}, "Ti 3d": {"electrons_per_atom": 3.0, "centre_eV": -2.18, "lower_mark_eV": -5.7, "upper_mark_eV": -0.3}, "Sb 5s": {"electrons_per_atom": 1.5, "centre_eV": -9.94, "lower_mark_eV": -10.7, "upper_mark_eV": -7.5}, "Sb 5p": {"electrons_per_atom": 3.7, "centre_eV": -3.17, "lower_mark_eV": -5.3, "upper_mark_eV": -1.4}, "As 4s": {"electrons_per_atom": 1.5, "centre_eV": -12.15, "lower_mark_eV": -12.9, "upper_mark_eV": -10.2}, "As 4p": {"electrons_per_atom": 3.8, "centre_eV": -4.18, "lower_mark_eV": -5.8, "upper_mark_eV": -2.7}}, "states_at_the_fermi_level_per_eV_per_atom": 0.32, "mean_states_per_eV_per_atom_in_ranges_from_the_fermi_level": {"−1.5 to 0 eV": 0.44, "−0.3 to 0 eV": 0.36, "0 to 0.3 eV": 0.31, "0 to 1.5 eV": 0.88}, "shares_at_the_fermi_level_percent": {"Ti 3d": 60, "Hf 5d": 30, "Sb 5p": 3, "As 4p": 2, "the rest": 4}, "states_at_the_fermi_level_per_eV_per_atom_of_its_element": {"Hf 5d": 0.38, "Ti 3d": 0.76, "Sb 5s": 0.005, "Sb 5p": 0.04, "As 4s": 0.001, "As 4p": 0.024}}, "structure": {"cell": {"a": 3.829, "c": 12.86}, "sites": [["Hf", "2b", "1/3", "2/3", 0], ["Ti", "2b", "1/3", "2/3", 0.2859], ["Sb", "2b", "1/3", "2/3", 0.6485], ["As", "2a", 0, 0, 0.3859]], "relaxed_in": "r²SCAN", "starting_structure": "a calculated one from the Open Quantum Materials Database"}, "ground_state": {"method": "r²SCAN", "program": "our DFT code", "energy_above_hull_meV_per_atom": 0, "magnetic_order": "none"}, "notes_on_the_results": {"notes": ["Part of Hf 5d lies far down, among the s bands, which pull its lower mark down to −8.4 eV, so that isn't given as a value.", "Within 1.5 eV of the Fermi level the density of states, per eV and atom and averaged over about 0.1 eV, is highest (1.68) at +1.15 eV. Within 1.5 eV of the Fermi level it is lowest (0.29) at +0.10 eV."]}, "run_times": {"this_property": ["Our DFT code, r²SCAN single point with density of states (8 atoms, 363 k-points, 2,000-point k-mesh for the density of states): 65 s on 4 vCPUs (AMD EPYC)."]}}